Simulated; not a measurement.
{"material": "amorphous B₀.₉Ti₀.₁O₁.₅₅ on InGaAs₂", "family": "amorphous insulators on silicon, germanium and other cubic channels", "design": {"channel": "InGaAs2", "host": "B", "guest": "Ti", "share": 0.1, "nitrogen": 0}, "what": "one periodic stack of amorphous B₀.₉Ti₀.₁O₁.₅₅ and InGaAs₂(001), with two interfaces", "formula": "Ga24In24Ti7As40B62O119", "method": "A stack is periodic, with two abrupt interfaces on InGaAs₂(001), and has no native oxide, interlayer, hydrogen or fixed charge. Both of the channel's faces end in Ga and In. The insulator has just enough extra anions to take the electrons of the faces' cut bonds. The channel is an unstrained, ordered cell of eight atoms, and not a random alloy. The insulator was melted and quenched between the faces by the learned potential PET-MAD, with every mass set to 25 u, under restraints that keep the channel whole, its back bonds free of anions, the anions apart and the film unpolarised. Then r²SCAN relaxed it for up to about eight steps at one k-point, with the channel's inner planes held, and lined up the two sides by the potentials at their atoms. The insulator's edges are medians over 6 cells of the glass alone, which PET-MAD quenched and r²SCAN relaxed. They are from PBE0 with 1/ε∞ of exact exchange, in one snapshot of PET-MAD's zero-point and 300 K vibrations. The channel's edges are HSE06's at r²SCAN's lattice, with the valence edge raised as spin–orbit coupling raises r²SCAN's. The code is our DFT code, but for the channel's lattice and spin–orbit shift and the glass's ε∞, which are VASP's.", "check_against_measurements": {"summary": "This method failed its check, against internal photoemission from one group on 12 channels and photoemission from seven groups on silicon. Between channels, a change in the insulator's conduction edge over the channel's valence edge was 0.68 eV off (root mean square), where 0.5 was allowed and predicting no change gives 0.70. A change of insulator was 0.69 eV off for electrons, against 0.64, and 0.87 for holes, against 0.92. Without silica, both were about twice as far off as predicting no change. Against internal photoemission, the conduction edges of insulators other than silica lay 0.5 eV too low on silicon, on average, and 0.5 eV too high on germanium. Barriers for holes were 0.7 eV too high on average, and Al₂O₃'s and HfO₂'s on silicon 0.9 to 2.3 eV too high. Nine of the alloy channels weren't compared, SiGe among them. The channel's gap, which the barrier for electrons subtracts, is unchecked, as are the density, the permittivity and the bonds.", "properties": {}}, "caveats": ["The potential feels no long-range field, and it sets where the ions near the interface end up, and so the interface's dipole. Melting eight pairs again in r²SCAN moved their mean barriers by up to 0.7 eV, and the standard errors leave that out.", "A stack has a gap if r²SCAN gives it over 0.3 eV at its one k-point. The others are averaged in, and the mean is unsound if they are the majority.", "By our own rule, a cell is partly crystallised if its cations' strongest Bragg peak is over half a perfect crystal's. Glassy ones have 0.15 to 0.4 of it, and some lie between.", "The hybrid's gaps of these glasses can miss those of real films by about 2 eV either way. Silica's is 9.9 eV against a measured 8.9 (Afanas'ev and Stesmans, 2000)."], "this_stack": {"electron_barrier_ev": 3.59, "hole_barrier_ev": 4.562, "r2scan_gap_at_one_k_point_ev": 1.496}, "mean_of_all_stacks": {"electron_barrier_ev": 3.968, "hole_barrier_ev": 4.183, "percent_with_a_gap": 100.0}, "partly_crystallised": false, "strongest_bragg_peak_of_the_cations": 0.139, "mean_atom_of_the_channel_faces": {"bonds_to_insulator_anions": 2.375, "bonds_to_insulator_cations": 0.188, "bonds_along_the_face": 0.0, "share_with_under_four_bonds": 0.0}, "largest_force_left_ev_angstrom": 0.071, "quench_ps": 14.1, "structure_from_learned_potential": {"lattice_angstrom": [[11.782, 0.0, 0.0], [0.0, 11.782, 0.0], [0.0, 0.0, 34.257]], "sites_fractional": [["Ga", 0.975, 0.9904, 0.4277], ["In", 0.2763, 0.2661, 0.4302], ["Ga", 0.997, 0.5021, 0.4265], ["In", 0.2742, 0.7725, 0.4274], ["Ga", 0.5317, 0.9754, 0.4279], ["In", 0.7459, 0.2367, 0.428], ["Ga", 0.5267, 0.4982, 0.4279], ["In", 0.7391, 0.7524, 0.4349], ["As", 0.1192, 0.3707, 0.3877], ["As", 0.3981, 0.1188, 0.3912], ["As", 0.112, 0.8744, 0.3881], ["As", 0.3961, 0.6263, 0.3884], ["As", 0.6249, 0.3692, 0.3842], ["As", 0.8936, 0.133, 0.3842], ["As", 0.6226, 0.8573, 0.3787], ["As", 0.8833, 0.6348, 0.3878], ["Ga", 0.0072, 0.2543, 0.3425], ["In", 0.2515, 0.0043, 0.346], ["Ga", 0.0001, 0.7484, 0.3437], ["In", 0.2521, 0.5023, 0.3455], ["Ga", 0.4994, 0.2486, 0.344], ["In", 0.7546, 0.0033, 0.3434], ["Ga", 0.4966, 0.7453, 0.3407], ["In", 0.7566, 0.5058, 0.3442], ["As", 0.1151, 0.125, 0.3009], ["As", 0.385, 0.375, 0.3009], ["As", 0.1151, 0.625, 0.3009], ["As", 0.385, 0.875, 0.3009], ["As", 0.6151, 0.125, 0.3009], ["As", 0.885, 0.375, 0.3009], ["As", 0.6151, 0.625, 0.3009], ["As", 0.885, 0.875, 0.3009], ["Ga", 0.0, 0.0, 0.2579], ["In", 0.25, 0.25, 0.2579], ["Ga", 0.0, 0.5, 0.2579], ["In", 0.25, 0.75, 0.2579], ["Ga", 0.5, 0.0, 0.2579], ["In", 0.75, 0.25, 0.2579], ["Ga", 0.5, 0.5, 0.2579], ["In", 0.75, 0.75, 0.2579], ["As", 0.1151, 0.375, 0.215], ["As", 0.385, 0.125, 0.215], ["As", 0.1151, 0.875, 0.215], ["As", 0.385, 0.625, 0.215], ["As", 0.6151, 0.375, 0.215], ["As", 0.885, 0.125, 0.215], ["As", 0.6151, 0.875, 0.215], ["As", 0.885, 0.625, 0.215], ["Ga", 0.0, 0.25, 0.172], ["In", 0.25, 0.0, 0.172], ["Ga", 0.0, 0.75, 0.172], ["In", 0.25, 0.5, 0.172], ["Ga", 0.5, 0.25, 0.172], ["In", 0.75, 0.0, 0.172], ["Ga", 0.5, 0.75, 0.172], ["In", 0.75, 0.5, 0.172], ["As", 0.1151, 0.125, 0.129], ["As", 0.385, 0.375, 0.129], ["As", 0.1151, 0.625, 0.129], ["As", 0.385, 0.875, 0.129], ["As", 0.6151, 0.125, 0.129], ["As", 0.885, 0.375, 0.129], ["As", 0.6151, 0.625, 0.129], ["As", 0.885, 0.875, 0.129], ["Ga", 0.0047, 0.9967, 0.0881], ["In", 0.2604, 0.2447, 0.085], ["Ga", 0.0008, 0.5065, 0.0876], ["In", 0.2423, 0.7585, 0.0838], ["Ga", 0.5013, 0.9949, 0.0852], ["In", 0.7458, 0.2519, 0.0892], ["Ga", 0.5039, 0.4989, 0.0863], ["In", 0.7465, 0.7492, 0.0855], ["As", 0.1292, 0.3931, 0.0489], ["As", 0.3975, 0.1233, 0.0388], ["As", 0.1099, 0.891, 0.0369], ["As", 0.3799, 0.6206, 0.0465], ["As", 0.6309, 0.378, 0.0428], ["As", 0.8835, 0.1231, 0.0511], ["As", 0.5975, 0.8557, 0.0439], ["As", 0.8887, 0.6284, 0.0414], ["Ga", 0.0052, 0.26, 0.0193], ["In", 0.2233, 0.0526, 0.9948], ["Ga", 0.9688, 0.7777, 0.9972], ["In", 0.2688, 0.4962, 0.995], ["Ga", 0.5208, 0.2638, 0.9965], ["In", 0.7433, 0.9898, 0.0165], ["Ga", 0.482, 0.6966, 0.9907], ["In", 0.8062, 0.4577, 0.0017], ["O", 0.6041, 0.5982, 0.9845], ["O", 0.1465, 0.2658, 0.7013], ["O", 0.3238, 0.4897, 0.7579], ["O", 0.1777, 0.9188, 0.6899], ["O", 0.1266, 0.1772, 0.8259], ["B", 0.8728, 0.7035, 0.5778], ["O", 0.4759, 0.0223, 0.4988], ["O", 0.8221, 0.8867, 0.7903], ["O", 0.5194, 0.8054, 0.9545], ["O", 0.1008, 0.1624, 0.7571], ["B", 0.2079, 0.0802, 0.6177], ["O", 0.6595, 0.2952, 0.7528], ["O", 0.7408, 0.4548, 0.7837], ["B", 0.4549, 0.0767, 0.5345], ["B", 0.5296, 0.8355, 0.6468], ["B", 0.2894, 0.1127, 0.5707], ["B", 0.387, 0.4918, 0.7907], ["O", 0.4001, 0.4457, 0.5683], ["B", 0.3007, 0.4446, 0.5892], ["B", 0.3191, 0.6807, 0.9263], ["O", 0.2326, 0.9111, 0.8729], ["O", 0.9362, 0.1909, 0.5662], ["B", 0.8023, 0.1017, 0.7086], ["B", 0.8658, 0.5194, 0.8466], ["O", 0.6894, 0.1702, 0.9157], ["B", 0.4417, 0.6498, 0.6471], ["B", 0.3511, 0.4121, 0.4797], ["O", 0.146, 0.1673, 0.9134], ["Ti", 0.8303, 0.1236, 0.8752], ["B", 0.806, 0.3943, 0.612], ["B", 0.214, 0.9262, 0.9113], ["O", 0.6455, 0.8946, 0.4637], ["B", 0.7176, 0.3941, 0.75], ["O", 0.0607, 0.0055, 0.4718], ["O", 0.6382, 0.7946, 0.6403], ["O", 0.2123, 0.3702, 0.9539], ["B", 0.6892, 0.8085, 0.8839], ["O", 0.1981, 0.461, 0.5704], ["B", 0.7329, 0.8796, 0.8154], ["O", 0.1034, 0.6952, 0.698], ["O", 0.3923, 0.5671, 0.6691], ["O", 0.3453, 0.5344, 0.825], ["O", 0.5656, 0.5651, 0.9163], ["O", 0.4954, 0.45, 0.7899], ["B", 0.1857, 0.5576, 0.5495], ["O", 0.0609, 0.8801, 0.8387], ["B", 0.8209, 0.5339, 0.7145], ["B", 0.304, 0.3044, 0.9614], ["O", 0.7116, 0.0911, 0.8439], ["O", 0.8409, 0.5948, 0.8178], ["O", 0.7846, 0.1819, 0.6811], ["O", 0.4053, 0.8912, 0.4534], ["B", 0.4136, 0.2565, 0.671], ["B", 0.2136, 0.2004, 0.6776], ["O", 0.3866, 0.35, 0.986], ["O", 0.9894, 0.0111, 0.5374], ["O", 0.9104, 0.162, 0.9238], ["B", 0.8075, 0.5508, 0.7829], ["B", 0.9959, 0.9742, 0.834], ["B", 0.2182, 0.4508, 0.749], ["Ti", 0.0224, 0.2453, 0.9384], ["O", 0.6478, 0.1013, 0.98], ["B", 0.535, 0.6478, 0.5776], ["O", 0.5727, 0.4759, 0.8548], ["B", 0.7842, 0.8811, 0.9415], ["O", 0.8984, 0.4298, 0.4579], ["O", 0.8056, 0.7451, 0.6076], ["B", 0.1469, 0.8941, 0.6535], ["O", 0.8456, 0.8714, 0.9761], ["O", 0.6262, 0.5776, 0.4581], ["O", 0.6713, 0.075, 0.4416], ["O", 0.3463, 0.1215, 0.5366], ["B", 0.0786, 0.1286, 0.794], ["B", 0.6891, 0.0856, 0.9441], ["O", 0.4475, 0.7598, 0.6597], ["O", 0.0055, 0.9132, 0.726], ["B", 0.1277, 0.7436, 0.9358], ["O", 0.7816, 0.9853, 0.7071], ["O", 0.9341, 0.3506, 0.5223], ["O", 0.2163, 0.718, 0.4846], ["B", 0.1926, 0.7832, 0.7781], ["O", 0.0206, 0.1805, 0.5028], ["B", 0.7446, 0.1942, 0.6438], ["O", 0.938, 0.4327, 0.8391], ["O", 0.7109, 0.5139, 0.5195], ["B", 0.0668, 0.6949, 0.6603], ["O", 0.1824, 0.8797, 0.7569], ["B", 0.5581, 0.4127, 0.8212], ["O", 0.6048, 0.1307, 0.7865], ["B", 0.425, 0.9197, 0.492], ["O", 0.3917, 0.7442, 0.9044], ["O", 0.0431, 0.7027, 0.9582], ["B", 0.1427, 0.2603, 0.7407], ["B", 0.1186, 0.9008, 0.7241], ["O", 0.3278, 0.1917, 0.6859], ["B", 0.2671, 0.1349, 0.9179], ["O", 0.4942, 0.6092, 0.5428], ["O", 0.165, 0.146, 0.6477], ["O", 0.2291, 0.7935, 0.8164], ["O", 0.9252, 0.0074, 0.8628], ["Ti", 0.1896, 0.2496, 0.8667], ["O", 0.1702, 0.9584, 0.6216], ["B", 0.6476, 0.0553, 0.8127], ["O", 0.2045, 0.6738, 0.9173], ["O", 0.4812, 0.6188, 0.6111], ["O", 0.5953, 0.318, 0.9515], ["O", 0.377, 0.5063, 0.5021], ["Ti", 0.5296, 0.0853, 0.619], ["B", 0.8752, 0.3537, 0.4865], ["O", 0.7768, 0.6784, 0.4864], ["O", 0.5288, 0.0797, 0.5639], ["O", 0.9534, 0.0108, 0.602], ["B", 0.9287, 0.5392, 0.6496], ["O", 0.8345, 0.9388, 0.4479], ["O", 0.1065, 0.5966, 0.4475], ["B", 0.7671, 0.466, 0.9086], ["B", 0.6696, 0.2842, 0.9249], ["O", 0.3354, 0.0856, 0.6071], ["B", 0.1426, 0.6298, 0.7283], ["B", 0.1751, 0.8608, 0.8424], ["B", 0.7731, 0.5226, 0.5533], ["B", 0.6302, 0.561, 0.9491], ["O", 0.0838, 0.7989, 0.6405], ["O", 0.3192, 0.1923, 0.9513], ["O", 0.8709, 0.5747, 0.6821], ["B", 0.6905, 0.7509, 0.6087], ["O", 0.1754, 0.1163, 0.5776], ["O", 0.3541, 0.6294, 0.9603], ["O", 0.4179, 0.3972, 0.4467], ["O", 0.8998, 0.449, 0.6278], ["O", 0.0358, 0.3277, 0.8878], ["B", 0.3747, 0.4552, 0.6583], ["O", 0.1656, 0.8794, 0.5489], ["O", 0.1454, 0.8603, 0.9345], ["O", 0.7411, 0.5146, 0.9454], ["B", 0.957, 0.0786, 0.57], ["O", 0.7487, 0.4438, 0.5815], ["O", 0.8393, 0.5963, 0.7482], ["B", 0.7061, 0.5893, 0.4886], ["O", 0.0056, 0.0365, 0.7989], ["O", 0.8199, 0.5342, 0.8834], ["O", 0.0865, 0.169, 0.9844], ["O", 0.8902, 0.2419, 0.8491], ["O", 0.3021, 0.4269, 0.6281], ["O", 0.1495, 0.5147, 0.7251], ["O", 0.7681, 0.2932, 0.6248], ["Ti", 0.0445, 0.8934, 0.5828], ["O", 0.2485, 0.6517, 0.5618], ["O", 0.2663, 0.014, 0.9317], ["O", 0.6354, 0.9413, 0.8073], ["O", 0.9673, 0.7686, 0.5696], ["B", 0.964, 0.2426, 0.5312], ["O", 0.3972, 0.4902, 0.89], ["O", 0.2492, 0.3891, 0.8581], ["B", 0.6217, 0.2451, 0.7864], ["Ti", 0.2626, 0.7793, 0.5325], ["O", 0.68, 0.1119, 0.6262], ["O", 0.6317, 0.7104, 0.5766], ["O", 0.5051, 0.9459, 0.6416], ["Ti", 0.8789, 0.9725, 0.749], ["O", 0.1728, 0.6775, 0.7633], ["O", 0.3137, 0.1674, 0.8814], ["O", 0.8544, 0.6053, 0.5588], ["O", 0.8593, 0.1274, 0.7432], ["O", 0.7443, 0.8186, 0.8493], ["O", 0.7398, 0.3555, 0.9032], ["O", 0.0202, 0.6081, 0.6398], ["O", 0.601, 0.3058, 0.8202], ["O", 0.9308, 0.3411, 0.9784], ["O", 0.4947, 0.211, 0.6484], ["B", 0.4238, 0.5185, 0.5382], ["B", 0.7243, 0.975, 0.4532], ["B", 0.511, 0.5101, 0.8862], ["O", 0.4191, 0.3716, 0.6803], ["O", 0.1196, 0.5637, 0.5166], ["B", 0.3284, 0.4707, 0.8578], ["B", 0.1425, 0.6217, 0.4831], ["O", 0.3954, 0.8505, 0.5223], ["O", 0.7574, 0.4359, 0.7152], ["O", 0.2652, 0.3393, 0.4848], ["O", 0.1803, 0.3486, 0.7633], ["B", 0.4972, 0.7848, 0.9163], ["O", 0.7942, 0.2728, 0.4825], ["B", 0.9544, 0.3333, 0.859], ["O", 0.7587, 0.7951, 0.9173], ["O", 0.5742, 0.8062, 0.8868], ["O", 0.7445, 0.9893, 0.9309], ["B", 0.0266, 0.065, 0.5029]]}, "structure_after_r2scan": {"lattice_angstrom": [[11.782, 0.0, 0.0], [0.0, 11.782, 0.0], [0.0, 0.0, 34.257]], "sites_fractional": [["Ga", 0.9702, 0.9936, 0.4267], ["In", 0.2732, 0.2688, 0.4301], ["Ga", 0.9944, 0.5046, 0.425], ["In", 0.2695, 0.7762, 0.4285], ["Ga", 0.5274, 0.9787, 0.4276], ["In", 0.7393, 0.2412, 0.427], ["Ga", 0.5166, 0.5035, 0.4283], ["In", 0.7342, 0.7579, 0.433], ["As", 0.1171, 0.3709, 0.3877], ["As", 0.3961, 0.1222, 0.3914], ["As", 0.1084, 0.8757, 0.3882], ["As", 0.3906, 0.6308, 0.3886], ["As", 0.617, 0.3738, 0.3845], ["As", 0.8902, 0.1378, 0.3841], ["As", 0.6181, 0.8615, 0.3779], ["As", 0.8818, 0.6386, 0.3872], ["Ga", 0.0068, 0.2546, 0.3421], ["In", 0.2513, 0.0042, 0.3464], ["Ga", 0.9999, 0.7482, 0.3432], ["In", 0.2509, 0.5022, 0.3458], ["Ga", 0.4986, 0.2488, 0.3438], ["In", 0.7548, 0.0044, 0.3435], ["Ga", 0.495, 0.7447, 0.3405], ["In", 0.7554, 0.5052, 0.3448], ["As", 0.1151, 0.125, 0.3009], ["As", 0.385, 0.375, 0.3009], ["As", 0.1151, 0.625, 0.3009], ["As", 0.385, 0.875, 0.3009], ["As", 0.6151, 0.125, 0.3009], ["As", 0.885, 0.375, 0.3009], ["As", 0.6151, 0.625, 0.3009], ["As", 0.885, 0.875, 0.3009], ["Ga", 0.0, 0.0, 0.2579], ["In", 0.25, 0.25, 0.2579], ["Ga", 0.0, 0.5, 0.2579], ["In", 0.25, 0.75, 0.2579], ["Ga", 0.5, 0.0, 0.2579], ["In", 0.75, 0.25, 0.2579], ["Ga", 0.5, 0.5, 0.2579], ["In", 0.75, 0.75, 0.2579], ["As", 0.1151, 0.375, 0.215], ["As", 0.385, 0.125, 0.215], ["As", 0.1151, 0.875, 0.215], ["As", 0.385, 0.625, 0.215], ["As", 0.6151, 0.375, 0.215], ["As", 0.885, 0.125, 0.215], ["As", 0.6151, 0.875, 0.215], ["As", 0.885, 0.625, 0.215], ["Ga", 0.0, 0.25, 0.172], ["In", 0.25, 0.0, 0.172], ["Ga", 0.0, 0.75, 0.172], ["In", 0.25, 0.5, 0.172], ["Ga", 0.5, 0.25, 0.172], ["In", 0.75, 0.0, 0.172], ["Ga", 0.5, 0.75, 0.172], ["In", 0.75, 0.5, 0.172], ["As", 0.1151, 0.125, 0.129], ["As", 0.385, 0.375, 0.129], ["As", 0.1151, 0.625, 0.129], ["As", 0.385, 0.875, 0.129], ["As", 0.6151, 0.125, 0.129], ["As", 0.885, 0.375, 0.129], ["As", 0.6151, 0.625, 0.129], ["As", 0.885, 0.875, 0.129], ["Ga", 0.0021, 0.9978, 0.0878], ["In", 0.2588, 0.2456, 0.0853], ["Ga", 0.9979, 0.5067, 0.0876], ["In", 0.2413, 0.7593, 0.0841], ["Ga", 0.502, 0.9947, 0.0851], ["In", 0.7424, 0.2543, 0.0881], ["Ga", 0.5032, 0.4998, 0.086], ["In", 0.7432, 0.7514, 0.0857], ["As", 0.1224, 0.3893, 0.0485], ["As", 0.3891, 0.1199, 0.0383], ["As", 0.1026, 0.8856, 0.0368], ["As", 0.372, 0.6149, 0.0466], ["As", 0.6223, 0.3775, 0.0404], ["As", 0.8784, 0.121, 0.0502], ["As", 0.5908, 0.8515, 0.0432], ["As", 0.8794, 0.623, 0.0416], ["Ga", 0.9951, 0.2592, 0.0177], ["In", 0.2089, 0.0507, 0.996], ["Ga", 0.9602, 0.7682, 0.9979], ["In", 0.2504, 0.4935, 0.9946], ["Ga", 0.4988, 0.2636, 0.997], ["In", 0.7411, 0.983, 0.0165], ["Ga", 0.466, 0.6879, 0.9897], ["In", 0.7957, 0.4584, 0.9981], ["O", 0.586, 0.5889, 0.9798], ["O", 0.1228, 0.2831, 0.7022], ["O", 0.2359, 0.5145, 0.7598], ["O", 0.1343, 0.9381, 0.6914], ["O", 0.1211, 0.1625, 0.8228], ["B", 0.8505, 0.7223, 0.5773], ["O", 0.4666, 0.0235, 0.502], ["O", 0.7765, 0.9219, 0.7914], ["O", 0.4995, 0.8012, 0.955], ["O", 0.0733, 0.1676, 0.7552], ["B", 0.1842, 0.0938, 0.6188], ["O", 0.604, 0.3131, 0.7462], ["O", 0.7054, 0.4563, 0.7797], ["B", 0.437, 0.0761, 0.5372], ["B", 0.5106, 0.852, 0.65], ["B", 0.268, 0.117, 0.5719], ["B", 0.3083, 0.5124, 0.7906], ["O", 0.3651, 0.4455, 0.5777], ["B", 0.264, 0.4589, 0.597], ["B", 0.301, 0.6735, 0.9251], ["O", 0.2009, 0.9079, 0.8756], ["O", 0.9203, 0.2033, 0.5635], ["B", 0.769, 0.1362, 0.7106], ["B", 0.8508, 0.5242, 0.8445], ["O", 0.6735, 0.1549, 0.9152], ["B", 0.4254, 0.6608, 0.6541], ["B", 0.3488, 0.4036, 0.4833], ["O", 0.1331, 0.1602, 0.9111], ["Ti", 0.8089, 0.1824, 0.8713], ["B", 0.7704, 0.4109, 0.6127], ["B", 0.1916, 0.9186, 0.9145], ["O", 0.64, 0.9006, 0.4634], ["B", 0.666, 0.4101, 0.745], ["O", 0.0527, 0.0126, 0.4713], ["O", 0.6201, 0.8189, 0.6412], ["O", 0.1898, 0.3603, 0.9522], ["B", 0.6708, 0.81, 0.8854], ["O", 0.1655, 0.4747, 0.5755], ["B", 0.7024, 0.9142, 0.8221], ["O", 0.0409, 0.7205, 0.7], ["O", 0.3658, 0.5865, 0.6765], ["O", 0.2743, 0.5469, 0.8272], ["O", 0.542, 0.5532, 0.9119], ["O", 0.4175, 0.4749, 0.7852], ["B", 0.1648, 0.565, 0.5512], ["O", 0.0193, 0.9159, 0.8476], ["B", 0.7598, 0.5585, 0.7109], ["B", 0.2837, 0.298, 0.9605], ["O", 0.6912, 0.1671, 0.8371], ["O", 0.8246, 0.5871, 0.8126], ["O", 0.7558, 0.2157, 0.6823], ["O", 0.4006, 0.8963, 0.4537], ["B", 0.3889, 0.2742, 0.6718], ["B", 0.1882, 0.216, 0.6783], ["O", 0.3645, 0.3494, 0.9843], ["O", 0.9752, 0.022, 0.536], ["O", 0.8992, 0.201, 0.9187], ["B", 0.7716, 0.5527, 0.7796], ["B", 0.9547, 0.0037, 0.8358], ["B", 0.131, 0.4725, 0.7514], ["Ti", 0.025, 0.2591, 0.937], ["O", 0.6493, 0.0962, 0.981], ["B", 0.5175, 0.6443, 0.5855], ["O", 0.5172, 0.4924, 0.847], ["B", 0.7726, 0.868, 0.942], ["O", 0.8874, 0.4337, 0.4538], ["O", 0.7836, 0.7727, 0.6055], ["B", 0.1109, 0.912, 0.6547], ["O", 0.8372, 0.858, 0.9757], ["O", 0.6183, 0.5886, 0.456], ["O", 0.668, 0.0784, 0.4395], ["O", 0.3256, 0.1136, 0.5378], ["B", 0.0565, 0.131, 0.7922], ["B", 0.6823, 0.073, 0.9447], ["O", 0.4332, 0.7731, 0.6636], ["O", 0.9603, 0.935, 0.7262], ["B", 0.1122, 0.7313, 0.9368], ["O", 0.7411, 0.0217, 0.7096], ["O", 0.9254, 0.3628, 0.5195], ["O", 0.204, 0.7235, 0.4856], ["B", 0.1239, 0.7983, 0.7808], ["O", 0.0057, 0.1894, 0.5002], ["B", 0.7144, 0.2142, 0.6449], ["O", 0.9563, 0.4784, 0.8489], ["O", 0.6945, 0.5266, 0.5186], ["B", 0.015, 0.7192, 0.6613], ["O", 0.1344, 0.8912, 0.7577], ["B", 0.4876, 0.4331, 0.8139], ["O", 0.5676, 0.1473, 0.7838], ["B", 0.4169, 0.9222, 0.4927], ["O", 0.3734, 0.7407, 0.9043], ["O", 0.0298, 0.6864, 0.9591], ["B", 0.0982, 0.2726, 0.7405], ["B", 0.073, 0.9186, 0.7251], ["O", 0.3023, 0.2085, 0.6856], ["B", 0.2517, 0.1239, 0.9183], ["O", 0.4769, 0.5977, 0.552], ["O", 0.1394, 0.1615, 0.6483], ["O", 0.163, 0.8039, 0.8183], ["O", 0.8746, 0.0475, 0.8593], ["Ti", 0.1874, 0.2331, 0.8638], ["O", 0.1458, 0.9716, 0.6229], ["B", 0.6217, 0.1002, 0.8153], ["O", 0.1869, 0.6659, 0.9157], ["O", 0.4715, 0.6169, 0.6206], ["O", 0.5657, 0.3013, 0.949], ["O", 0.3795, 0.4874, 0.5089], ["Ti", 0.5052, 0.0985, 0.6221], ["B", 0.8644, 0.3632, 0.4844], ["O", 0.7739, 0.6823, 0.4839], ["O", 0.5076, 0.0855, 0.5676], ["O", 0.9319, 0.0232, 0.5997], ["B", 0.8763, 0.5637, 0.65], ["O", 0.8291, 0.9395, 0.4459], ["O", 0.1058, 0.5961, 0.4469], ["B", 0.7316, 0.448, 0.9024], ["B", 0.6396, 0.2657, 0.9231], ["O", 0.3115, 0.0971, 0.609], ["B", 0.0594, 0.6519, 0.7317], ["B", 0.1285, 0.8757, 0.8465], ["B", 0.7486, 0.5399, 0.5537], ["B", 0.6075, 0.5485, 0.9446], ["O", 0.0468, 0.8182, 0.6408], ["O", 0.3029, 0.1862, 0.9509], ["O", 0.8045, 0.6049, 0.6781], ["B", 0.6689, 0.7692, 0.61], ["O", 0.1539, 0.1263, 0.5781], ["O", 0.3345, 0.6241, 0.9597], ["O", 0.4059, 0.4045, 0.4474], ["O", 0.8594, 0.4644, 0.6315], ["O", 0.0555, 0.3369, 0.8846], ["B", 0.3429, 0.4765, 0.6646], ["O", 0.1512, 0.8887, 0.5499], ["O", 0.129, 0.8482, 0.9379], ["O", 0.7159, 0.4959, 0.9398], ["B", 0.9398, 0.0911, 0.5679], ["O", 0.7178, 0.4638, 0.5819], ["O", 0.7883, 0.6107, 0.7456], ["B", 0.6971, 0.5985, 0.4869], ["O", 0.9708, 0.052, 0.7982], ["O", 0.7739, 0.5128, 0.8742], ["O", 0.0735, 0.1681, 0.982], ["O", 0.8933, 0.2894, 0.8461], ["O", 0.2602, 0.4576, 0.6365], ["O", 0.0593, 0.5364, 0.7286], ["O", 0.7314, 0.3066, 0.6216], ["Ti", 0.0255, 0.9061, 0.582], ["O", 0.2324, 0.657, 0.5617], ["O", 0.2465, 0.0054, 0.9342], ["O", 0.612, 0.987, 0.824], ["O", 0.9481, 0.7819, 0.5682], ["B", 0.9507, 0.2537, 0.5287], ["O", 0.3583, 0.5039, 0.8892], ["O", 0.264, 0.363, 0.852], ["B", 0.566, 0.263, 0.78], ["Ti", 0.2476, 0.7864, 0.5337], ["O", 0.6552, 0.1237, 0.6301], ["O", 0.607, 0.7161, 0.5811], ["O", 0.4791, 0.9612, 0.6456], ["Ti", 0.84, 0.0025, 0.7507], ["O", 0.0809, 0.6976, 0.7675], ["O", 0.3033, 0.1454, 0.8816], ["O", 0.8296, 0.622, 0.5602], ["O", 0.8296, 0.1591, 0.7445], ["O", 0.7224, 0.8356, 0.8509], ["O", 0.7021, 0.3367, 0.8976], ["O", 0.968, 0.6328, 0.6409], ["O", 0.5269, 0.3256, 0.8106], ["O", 0.9301, 0.3505, 0.9776], ["O", 0.4697, 0.2297, 0.6488], ["B", 0.4059, 0.5073, 0.5469], ["B", 0.72, 0.9787, 0.4522], ["B", 0.4721, 0.5165, 0.8826], ["O", 0.3944, 0.3883, 0.682], ["O", 0.1083, 0.5652, 0.5162], ["B", 0.2934, 0.4721, 0.8569], ["B", 0.1343, 0.6242, 0.4831], ["O", 0.3824, 0.8493, 0.5215], ["O", 0.6929, 0.463, 0.7104], ["O", 0.267, 0.3254, 0.4871], ["O", 0.0979, 0.3668, 0.7639], ["B", 0.478, 0.7819, 0.9168], ["O", 0.7817, 0.2832, 0.4817], ["B", 0.9696, 0.3672, 0.8597], ["O", 0.7418, 0.7833, 0.9174], ["O", 0.5559, 0.8034, 0.8877], ["O", 0.7316, 0.9745, 0.9323], ["B", 0.0149, 0.0739, 0.5015]]}, "definitions": "The barrier for holes is the channel's valence edge less the insulator's, and that for electrons is the insulator's conduction edge less the channel's. By our own rule, the glass's valence edge passes over one filled level for every 20 anions, which in oxides usually puts it 0.2 to 0.7 eV under the highest, and with nitrogen can put it further. Its conduction edge passes over up to as many empty levels that are spread over fewer than ten atoms.", "run_times": ["r²SCAN and HSE06 on the channel's crystal in our DFT code (8 atoms): 279 s on 16 vCPUs (AMD EPYC).", "melt, quench and vibrations of the glass with PET-MAD, 6 runs (130 atoms): 2,050 to 2,421 s each on 4 vCPUs (Intel Xeon).", "r²SCAN relaxation of the glass in our DFT code, 6 runs (130 atoms): 234 to 874 s each on 16 vCPUs (AMD EPYC).", "levels of the glass in our DFT code, once with HSE06 and twice with dielectric-dependent PBE0, 6 runs (130 atoms): 256 to 439 s each on 16 vCPUs (AMD EPYC).", "melt and quench of the insulator on the channel with PET-MAD, 10 runs (276 atoms): 1,134 to 2,236 s each on 16 vCPUs (AMD EPYC).", "r²SCAN relaxation of the stack in our DFT code, 10 runs (276 atoms): 348 to 703 s each on 16 vCPUs (AMD EPYC, Intel Xeon)."]}